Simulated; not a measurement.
{"formula": "ScMg3", "space_group": "P4/mmm", "property": "optical response and colour of a metal", "method": {"name": "r²SCAN", "program": "dft", "known_error": "In our tests on 21 metals, its reflectance near 633 nm missed the measured one by 4 percentage points in the median, but by 19 to 28 in copper, TiN and AuAl₂, and in an earlier test by 38 in VN."}, "notes": ["The spectrum is that of independent particles, without local fields or spin–orbit coupling. The free electrons' damping isn't calculated, but taken as 0.1 eV. The transitions between bands are smeared by 0.1 eV, and their lifetimes, which would smooth peaks and dips, are left out.", "A reflectance is a flat surface's at normal incidence, and the colour is that of its mirror reflection in daylight. They and ε are means over polarisations. The film is free-standing and has that mean ε, and the sunlight is AM1.5G. The sphere is far smaller than the wavelength, and a value for a range is a mean over photon energy. The dip is the lowest clear local minimum from 390 to 750 nm, and its place is only rough.", "The lowest plasmon is taken as the first energy at which ε₁ rises through zero with an ε₂ under 2, or under 5 if that zero is sharp. The strongest peak of energy loss can lie far higher. Over 8 eV ε₁ often grazes zero, so the plasmon can be many eV wide, and another zero could have counted. Its energy hasn't been tested against measurement."], "structure": {"cell": {"a": 4.854, "c": 3.873}, "sites": [["Sc", "1a", 0, 0, 0], ["Mg", "1c", 0.5, 0.5, 0], ["Mg", "2e", 0, 0.5, 0.5]], "relaxed_in": "r²SCAN", "starting_structure": "a calculated one from the Alexandria database"}, "values": {"unscreened_plasma_energy_of_free_electrons_eV": 4.69, "least_unscreened_plasma_energy_over_polarisations_eV": 4.27, "polarisation_of_plasmon_and_onset": "along c", "lowest_plasmon_eV": 11.49, "interband_onset_eV": null, "reflectance_percent": {"450 nm": 60, "550 nm": 54, "633 nm": 58, "650 nm": 59}, "permittivity_at_633_nm": {"ε1": -5.2, "ε2": 15}, "dip_in_reflectance": {"wavelength_nm": 540, "reflectance_percent": 54}, "interband_ε2": {"0.5 eV": 78, "0.75 eV": 41, "1 eV": 22, "1.25 eV": 19, "1.5 eV": 21, "2 eV": 15, "3 eV": 10, "5 eV": 3.7}, "plasmonic_quality_−ε1/ε2_at_633_nm": 0.34, "colour_CIELAB": {"L*": 79, "a*": 3, "b*": -4, "C*": 5}, "sunlight_absorbed_by_an_opaque_piece_percent": 36, "daylight_through_a_10_nm_film_percent": 27, "width_of_hyperbolic_range_eV": 0.0, "absorption_of_a_small_sphere_in_water_um2_per_um3": {"400 to 700 nm": 19, "700 to 1350 nm": 5.5}, "mean_interband_ε2_from_800_to_2500_nm": 32}, "ground_state": {"method": "r²SCAN", "program": "dft", "energy_above_hull_meV_per_atom": 0, "magnetic_order": "none"}, "notes_on_the_results": {"notes": ["The free electrons' plasma energy is 4.69 eV (4.3 across c and 5.4 along c). The plasmon is given for light polarised along c, where the crystal conducts best. That polarisation's ε₁ first rises through zero at 3.14 eV, but with an ε₂ of 6.8 that is too damped to count as a plasmon. The lowest zero that is sharp, or has little loss, is the plasmon at 11.49 eV.", "For light polarised along c, the ε₂ of the transitions between bands is already over 1 at 0.3 eV, the lowest energy that is looked at, so no onset is given. A clear window, in which it stays under 1 just above the plasmon, is looked for only where the plasmon lies under 5 eV.", "The absorption of a small sphere of it in water has no strong, clear peak between 0.5 and 5 eV, but rises to 91 μm² per μm³ by 5 eV. The sphere's plasmon needs ε₁ near −3.5 and a small ε₂.", "From 3.15 eV to 3.42 eV, ε₁ is negative for one polarisation and positive for another, and that is the widest of several such stretches. But to count as hyperbolic it has to be larger in size than ε₂ in both, and no such range is 0.05 eV wide. Within that stretch it comes nearest at 3.24 eV, where ε is −7.7 + 8.2i across c and 1.2 + 8.5i along c."]}, "run_times": {"this_property": ["r²SCAN single point with independent-particle optics (4 atoms, 686 k-points, 55 bands, k·p interpolation between the k-points): 39 s on 4 vCPUs (Intel Xeon)."]}}